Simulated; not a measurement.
{"formula": "Hf2TiNi4Sb4", "space_group": "I-42m", "property": "spin–orbit splittings at the band edges", "method": {"name": "r²SCAN with spin–orbit coupling", "program": "dft", "known_error": "In our tests on 11 semiconductors with no atom heavier than tellurium, r²SCAN's split-off energies were typically 5% under the measured ones (in Carrier and Wei, arXiv:cond-mat/0403409), while its gaps are usually too narrow, and its spin splittings have had only one test against measurement (Sakano et al., arXiv:1205.3005)."}, "notes": ["The bands, and so the gap, were made self-consistent with spin–orbit coupling, with no atom moved.", "Coordinates of k are in the reciprocal axes of the conventional cell."], "caution": "The crystal's structure or ground state is in some doubt; see the notes after the results.", "values": {"r²SCAN_gap_without_the_coupling_eV": 0.66, "r²SCAN_gap_with_the_coupling_eV": 0.66, "valence_top_at": "near k = (0.5, 0.49, 0.07)", "conduction_bottom_at": "near k = (0.04, 0.04, 1)", "valence_spin_splitting_meV": 2, "valence_spin_splitting_coefficient_α_eV_Å": 0.1, "conduction_spin_splitting_meV": 8, "conduction_spin_splitting_coefficient_α_eV_Å": "under 0.05"}, "structure": {"cell": {"a": 5.988, "c": 11.842}, "sites": [["Hf", "4d", 0, 0.5, 0.25], ["Ti", "2a", 0, 0, 0], ["Ni", "8i", 0.2344, 0.2344, 0.1264], ["Sb", "4c", 0, 0.5, 0], ["Sb", "4e", 0, 0, 0.2637]], "relaxed_in": "r²SCAN", "starting_structure": "a calculated one from the Open Quantum Materials Database"}, "ground_state": {"method": "r²SCAN", "program": "dft", "energy_above_hull_meV_per_atom": 9, "magnetic_order": "none"}, "notes_on_the_results": {"notes": ["Without the coupling, neither edge is a threefold level that lies clear of the other bands, so no split-off energy is given.", "Spins at the valence edge: the band's two branches lie 1.5 meV apart. The edge lies 0.040 Å⁻¹ from the zone-boundary point k = (0.5, 0.5, 0), where time reversal makes them meet, and under 1 meV higher than the band there. Near that point they part by 2αk, with a linear coefficient α of 0.10 eV Å along [1 −1 0] and next to nothing across it. The edge was found in a direction in which α is under 0.05 eV Å. The spins keep mostly to one axis, along [1 1 0]. Their component along it makes up 92% of their squared length, with each direction of k weighted by its splitting squared. The points that are equivalent to it, or nearly, have other axes, and over them all the share is 50%. Rashba's pattern makes up 24% of the spins' squared length, with the same weights.", "Spins at the conduction edge: the band's two branches lie 7.7 meV apart. The edge lies 0.062 Å⁻¹ from the zone-boundary point k = (0, 0, 1), where time reversal makes them meet, and 7.0 meV lower than the band there. Near that point they have no splitting that is linear in k, or one with a coefficient under 0.05 eV Å. The fit gives about 0.014, which is too small to be resolved here.", "The remaining notes are on the crystal's structure and ground state.", "Without spin–orbit coupling, a narrow gap in r²SCAN of a compound of Sb, Te, Hg or Tl can be too wide as well as too narrow."]}, "run_times": {"this_property": ["r²SCAN+SOC single point with band energies (11 atoms, 75 k-points, with a search for the band edges over many further k-points): 62 s on 16 vCPUs (AMD EPYC)."]}}